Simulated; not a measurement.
{"formula": "V6BC3", "space_group": "P2_1/m", "property": "Bader charges", "method": {"name": "r²SCAN, with Bader's analysis of the density", "program": "our DFT code", "known_error": "In our tests on over 100 crystals, our DFT code's and VASP's mean charges of an element differed by 0.01 e in the median, and by about 0.3 e at most, in perchlorates, where our DFT code's match a calculation with all the electrons."}, "notes": ["Sites are numbered by element in the order of the structure's list, and are given only where an element's atoms differ by 0.05 e or more.", "A Bader charge is not an oxidation state: in a salt it's usually smaller, and in an alloy it also counts how the atoms share the space.", "Our own script averages the atoms' charges, and gives any maximum of the density on a bond between two like atoms of a non-metal or metalloid to those atoms.", "Electrons between the atoms, as in an electride, count as an atom's unless the density has a maximum there."], "values": {"mean_charges_e": {"V": 1.17, "B": -1.55, "C": -1.82}, "charges_of_unlike_sites_e": {"V1": 1.11, "V2": 1.33, "V3": 1.09, "V4": 1.19, "V5": 1.12, "V6": 1.18}, "mean_basin_volumes_Å3": {"V": 9.2, "B": 11.5, "C": 11.0}}, "structure": {"cell": {"a": 8.405, "b": 2.968, "c": 8.56, "beta": 110.43}, "sites": [["V", "2e", 0.025, 0.25, 0.3874], ["V", "2e", 0.1111, 0.25, 0.9455], ["V", "2e", 0.3887, 0.25, 0.5419], ["V", "2e", 0.5752, 0.25, 0.9065], ["V", "2e", 0.705, 0.25, 0.2459], ["V", "2e", 0.7699, 0.25, 0.7332], ["B", "2e", 0.4451, 0.25, 0.2966], ["C", "2e", 0.0564, 0.25, 0.1581], ["C", "2e", 0.3408, 0.25, 0.9195], ["C", "2e", 0.8151, 0.25, 0.5013]], "relaxed_in": "r²SCAN", "starting_structure": "a calculated one from the Alexandria database"}, "ground_state": {"method": "r²SCAN", "program": "our DFT code", "energy_above_hull_meV_per_atom": 58, "magnetic_order": "none"}, "run_times": {"this_property": ["Our DFT code, r²SCAN single point with Bader charges (20 atoms, 450 k-points): 22 s on 16 vCPUs (AMD EPYC)."]}}